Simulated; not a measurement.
{"formula": "MgCdSe2", "space_group": "Cm", "property": "infrared spectrum", "method": {"name": "r²SCAN+rVV10, from the harmonic vibrations at Γ and the Born charges, with the response to a field in r²SCAN", "program": "dft", "known_error": "In our tests of r²SCAN on 200 measured infrared and Raman lines of 41 crystals, half of the frequencies were within 1.6% and nine in ten within 7%, soft ones worst, but no intensity was compared with a measurement."}, "notes": ["By symmetry, the optical modes are 14A′ + 7A″, seen in both Raman and infrared spectra.", "Only a few kinds of bond are examined in naming a mode's motion, so it may also stretch others.", "The lines are at their harmonic, transverse frequencies. Stability away from Γ wasn't calculated. Intensities are areas, averaged over directions and for a mole of the formula as it's written. A relative one has the largest as 100. Brackets give the direction of the field that is absorbed. Only the main shares of the kinetic energy are given.", "The remaining notes are on the crystal's structure and ground state.", "The gap in r²SCAN+rVV10 is typically 20 to 30% too narrow, by our tests."], "structure": {"cell": {"a": 14.108, "b": 4.259, "c": 7.348, "beta": 100.14}, "sites": [["Mg", "2a", 0, 0, 0], ["Mg", "2a", 0.2521, 0, 0.752], ["Cd", "2a", 0.5024, 0, 0.5028], ["Cd", "2a", 0.7501, 0, 0.2446], ["Se", "2a", 0.068, 0, 0.6984], ["Se", "2a", 0.312, 0, 0.4428], ["Se", "2a", 0.5593, 0, 0.1789], ["Se", "2a", 0.8154, 0, 0.9283]], "relaxed_in": "r²SCAN+rVV10", "starting_structure": "a calculated one from the Alexandria database"}, "values": {"infrared_active_lines": 21, "strongest_line_cm-1": 283, "its_intensity_km_per_mol": 194, "total_intensity_km_per_mol": 872, "highest_polar_longitudinal_frequency_cm-1": 320, "lines": [{"frequency_cm-1": 36, "symmetry": "A″ (∥ b)", "relative_intensity": 0, "raman_active": true, "kinetic_energy": "Cd 64%, Se 35%"}, {"frequency_cm-1": 40, "symmetry": "A′ (⊥ b)", "relative_intensity": 0, "raman_active": true, "kinetic_energy": "Cd 49%, Se 45%"}, {"frequency_cm-1": 55, "symmetry": "A″ (∥ b)", "relative_intensity": 0, "raman_active": true, "kinetic_energy": "Se 57%, Cd 28%, Mg 16%"}, {"frequency_cm-1": 63, "symmetry": "A″ (∥ b)", "relative_intensity": 0, "raman_active": true, "kinetic_energy": "Se 73%, Mg 23%"}, {"frequency_cm-1": 70, "symmetry": "A′ (⊥ b)", "relative_intensity": 0, "raman_active": true, "kinetic_energy": "Cd 57%, Se 37%"}, {"frequency_cm-1": 76, "symmetry": "A′ (⊥ b)", "relative_intensity": 2, "raman_active": true, "kinetic_energy": "Se 55%, Cd 28%, Mg 16%"}, {"frequency_cm-1": 136, "symmetry": "A′ (⊥ b)", "relative_intensity": 8, "raman_active": true, "kinetic_energy": "Se 51%, Cd 44%"}, {"frequency_cm-1": 146, "symmetry": "A′ (⊥ b)", "relative_intensity": 4, "raman_active": true, "kinetic_energy": "Se 67%, Cd 27%"}, {"frequency_cm-1": 161, "symmetry": "A′ (⊥ b)", "relative_intensity": 3, "raman_active": true, "kinetic_energy": "Se 77%, Cd 17%", "motion": "stretches Cd–Se"}, {"frequency_cm-1": 172, "symmetry": "A″ (∥ b)", "relative_intensity": 43, "raman_active": true, "kinetic_energy": "Se 66%, Cd 34%", "motion": "stretches Cd–Se"}, {"frequency_cm-1": 173, "symmetry": "A′ (⊥ b)", "relative_intensity": 22, "raman_active": true, "kinetic_energy": "Se 69%, Cd 31%", "motion": "stretches Cd–Se"}, {"frequency_cm-1": 176, "symmetry": "A″ (∥ b)", "relative_intensity": 5, "raman_active": true, "kinetic_energy": "Se 67%, Cd 32%", "motion": "stretches Cd–Se"}, {"frequency_cm-1": 177, "symmetry": "A′ (⊥ b)", "relative_intensity": 14, "raman_active": true, "kinetic_energy": "Se 74%, Cd 26%", "motion": "stretches Cd–Se"}, {"frequency_cm-1": 180, "symmetry": "A′ (⊥ b)", "relative_intensity": 39, "raman_active": true, "kinetic_energy": "Se 75%, Cd 24%", "motion": "stretches Cd–Se"}, {"frequency_cm-1": 187, "symmetry": "A′ (⊥ b)", "relative_intensity": 0, "raman_active": true, "kinetic_energy": "Se 80%, Cd 20%", "motion": "stretches Cd–Se"}, {"frequency_cm-1": 275, "symmetry": "A″ (∥ b)", "relative_intensity": 35, "raman_active": true, "kinetic_energy": "Mg 76%, Se 24%", "motion": "stretches Mg–Se"}, {"frequency_cm-1": 279, "symmetry": "A′ (⊥ b)", "relative_intensity": 28, "raman_active": true, "kinetic_energy": "Mg 79%, Se 21%", "motion": "stretches Mg–Se"}, {"frequency_cm-1": 282, "symmetry": "A″ (∥ b)", "relative_intensity": 62, "raman_active": true, "kinetic_energy": "Mg 76%, Se 24%", "motion": "stretches Mg–Se"}, {"frequency_cm-1": 283, "symmetry": "A′ (⊥ b)", "relative_intensity": 100, "raman_active": true, "kinetic_energy": "Mg 83%, Se 16%", "motion": "stretches Mg–Se"}, {"frequency_cm-1": 287, "symmetry": "A′ (⊥ b)", "relative_intensity": 75, "raman_active": true, "kinetic_energy": "Mg 83%, Se 17%", "motion": "stretches Mg–Se"}, {"frequency_cm-1": 297, "symmetry": "A′ (⊥ b)", "relative_intensity": 6, "raman_active": true, "kinetic_energy": "Mg 90%", "motion": "stretches Mg–Se"}]}, "ground_state": {"method": "r²SCAN+rVV10", "program": "dft", "energy_above_hull_meV_per_atom": 13, "magnetic_order": "none"}, "notes_on_the_results": {"notes": ["The Born charges, as means over directions and each element's atoms, are 1.92 for Mg, 2.14 for Cd and −2.03 for Se."]}, "run_times": {"this_property": ["r²SCAN+rVV10 finite-difference Γ-point phonons with their ground state (8 atoms, 80 k-points): 1.8 min on 16 vCPUs (AMD EPYC).", "r²SCAN DFPT permittivity and Born charges with their ground state (8 atoms, 80 k-points, 360-point k-mesh for the density and further k-points of its own for the field's response): 80 s on 16 vCPUs (AMD EPYC).", "Together these used 50 vCPU-minutes."]}}